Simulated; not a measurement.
{"series": "The Os–Al system", "what_changes": "the share of Al, and with it the structure", "about": "These values are gathered from the members' own records, and the series may have further members that aren't given here. A pair of members is compared in the methods that have both. The methods disagree on it if two put it in opposite orders, each by more than any stated margin, and it's otherwise too close to tell if one is within that margin. Signs are counted likewise. A percentage is null where the mean size is within the margin. Agreement between methods doesn't show that they're right.", "quantities": [{"quantity": "the mean ρλ at 295 K, in 1e-16 Ω m²", "methods_and_checks": ["Plane-wave PAW DFT in our DFT code, on perfect crystals, each at its functional's own 0 K lattice."], "members": [{"member": "Cu (fcc), as the reference", "r²SCAN": 6.57, "PBEsol": 6.52, "RPBE": 6.92, "r²SCAN with spin–orbit coupling": 6.58, "LAK": 6.59, "TASK": 6.57, "HSE06": 6.58, "r²SCAN in VASP": 6.57}, {"member": "Os (hcp)", "note": "In HSE06 the program warned of a possible lower state, with a gap or unpaired spins, though true metals can get that warning too. A search of the primitive cell found none.", "r²SCAN": 5.6, "PBEsol": 5.52, "RPBE": 5.67, "r²SCAN with spin–orbit coupling": 5.86, "LAK": 5.76, "TASK": 5.54, "HSE06": 5.74, "r²SCAN in VASP": 5.63}, {"member": "OsAl (CsCl type)", "note": "In HSE06 the program warned of a possible lower state, with a gap or unpaired spins, though true metals can get that warning too. A search of the primitive cell found none.", "r²SCAN": 5.58, "PBEsol": 5.51, "RPBE": 5.69, "r²SCAN with spin–orbit coupling": 6.09, "LAK": 5.65, "TASK": 5.58, "HSE06": 5.62}, {"member": "Os2Al3 (Os2Al3 type)", "note": "In HSE06 the program warned of a possible lower state, with a gap or unpaired spins, though true metals can get that warning too. A search of the primitive cell found none.", "r²SCAN": 16.0, "PBEsol": 15.1, "RPBE": 15.9, "r²SCAN with spin–orbit coupling": 16.3, "LAK": 16.1, "TASK": 16.2, "HSE06": 17.7}], "agreement": {"margin": 0.05, "PBEsol against r²SCAN": {"on_each_member's_sign": {"agree": 4, "disagree": 0}, "on_each_pair's_order": {"agree": 5, "disagree": 0, "too_close_to_tell": 1}, "mean_difference": -0.275, "mean_absolute_difference_as_percent_of_the_mean_size": 3.3, "mean_absolute_difference_in_changes_between_members_as_percent_of_their_mean_size": 7.9}, "RPBE against r²SCAN": {"on_each_member's_sign": {"agree": 4, "disagree": 0}, "on_each_pair's_order": {"agree": 5, "disagree": 0, "too_close_to_tell": 1}, "mean_difference": 0.108, "mean_absolute_difference_as_percent_of_the_mean_size": 1.9, "mean_absolute_difference_in_changes_between_members_as_percent_of_their_mean_size": 4.3}, "r²SCAN with spin–orbit coupling against r²SCAN": {"on_each_member's_sign": {"agree": 4, "disagree": 0}, "on_each_pair's_order": {"agree": 5, "disagree": 0, "too_close_to_tell": 1}, "mean_difference": 0.27, "mean_absolute_difference_as_percent_of_the_mean_size": 3.2, "mean_absolute_difference_in_changes_between_members_as_percent_of_their_mean_size": 4.8}, "LAK against r²SCAN": {"on_each_member's_sign": {"agree": 4, "disagree": 0}, "on_each_pair's_order": {"agree": 5, "disagree": 0, "too_close_to_tell": 1}, "mean_difference": 0.0875, "mean_absolute_difference_as_percent_of_the_mean_size": 1.0, "mean_absolute_difference_in_changes_between_members_as_percent_of_their_mean_size": 1.4}, "TASK against r²SCAN": {"on_each_member's_sign": {"agree": 4, "disagree": 0}, "on_each_pair's_order": {"agree": 5, "disagree": 0, "too_close_to_tell": 1}, "mean_difference": 0.035, "mean_absolute_difference_as_percent_of_the_mean_size": 0.8, "mean_absolute_difference_in_changes_between_members_as_percent_of_their_mean_size": 2.4}, "HSE06 against r²SCAN": {"on_each_member's_sign": {"agree": 4, "disagree": 0}, "on_each_pair's_order": {"agree": 5, "disagree": 0, "too_close_to_tell": 1}, "mean_difference": 0.472, "mean_absolute_difference_as_percent_of_the_mean_size": 5.6, "mean_absolute_difference_in_changes_between_members_as_percent_of_their_mean_size": 16.0}, "r²SCAN in VASP against r²SCAN": {"on_each_member's_sign": {"agree": 2, "disagree": 0}, "on_each_pair's_order": {"agree": 1, "disagree": 0}, "mean_difference": 0.015, "mean_absolute_difference_as_percent_of_the_mean_size": 0.2, "mean_absolute_difference_in_changes_between_members_as_percent_of_their_mean_size": 3.1}}}, {"quantity": "the bulk's mean phonon-limited resistivity at 295 K, in µΩ cm", "methods_and_checks": [{"for": ["Cu (fcc), as the reference", "Os (hcp)"], "about": "Plane-wave PAW DFT in our DFT code, on perfect crystals, each at its functional's own 0 K lattice. The linearised Boltzmann equation was solved with harmonic phonons and their couplings from density-functional perturbation theory. It leaves out thermal expansion, anharmonicity, defects, and scattering by other electrons or by spins. A mean resistivity is that of the mean conductivity. A mean free path is the Fermi surface's ρλ over the resistivity, unless it's weighted by the current. This method passed its lab check on elemental metals. At room temperature the main method differed from the measured phonon-limited resistivities of 7 nonmagnetic cubic metals by 8% on average (6 too low), and gave no value for one hexagonal one. In the one magnet, whose scattering by spins it leaves out, it was 55% too low. It differed from less certain values for Ru by 13% on average (all too low)."}, {"for": ["OsAl (CsCl type)", "Os2Al3 (Os2Al3 type)"], "about": "Plane-wave PAW DFT in our DFT code, on perfect crystals, each at its functional's own 0 K lattice. The linearised Boltzmann equation was solved with harmonic phonons and their couplings from density-functional perturbation theory. It leaves out thermal expansion, anharmonicity, defects, and scattering by other electrons or by spins. A mean resistivity is that of the mean conductivity. A mean free path is the Fermi surface's ρλ over the resistivity, unless it's weighted by the current. This method missed its lab check. At room temperature the main method differed from the measured phonon-limited resistivities of 10 compounds by a factor of 1.6 on average (7 too low). Studies of one compound can differ by 70%. It differed from 16 less certain values, most of which include defects' resistance, by a factor of 1.9 on average (15 too low)."}], "members": [{"member": "Cu (fcc), as the reference", "r²SCAN": 1.66, "PBEsol": 1.62, "RPBE": 1.87}, {"member": "Os (hcp)", "r²SCAN": 7.24, "PBEsol": 6.75, "RPBE": 7.79, "r²SCAN with spin–orbit coupling": 8.14}, {"member": "OsAl (CsCl type)", "r²SCAN": 6.45, "PBEsol": 6.17, "RPBE": 6.98, "r²SCAN with spin–orbit coupling": 7.75}, {"member": "Os2Al3 (Os2Al3 type)", "r²SCAN": 13.3, "PBEsol": 13.7, "RPBE": 15.3, "r²SCAN with spin–orbit coupling": 20.3}], "agreement": {"margin": 0.05, "PBEsol against r²SCAN": {"on_each_member's_sign": {"agree": 4, "disagree": 0}, "on_each_pair's_order": {"agree": 6, "disagree": 0}, "mean_difference": -0.103, "mean_absolute_difference_as_percent_of_the_mean_size": 4.2, "mean_absolute_difference_in_changes_between_members_as_percent_of_their_mean_size": 8.1}, "RPBE against r²SCAN": {"on_each_member's_sign": {"agree": 4, "disagree": 0}, "on_each_pair's_order": {"agree": 6, "disagree": 0}, "mean_difference": 0.823, "mean_absolute_difference_as_percent_of_the_mean_size": 11.5, "mean_absolute_difference_in_changes_between_members_as_percent_of_their_mean_size": 15.1}, "r²SCAN with spin–orbit coupling against r²SCAN": {"on_each_member's_sign": {"agree": 3, "disagree": 0}, "on_each_pair's_order": {"agree": 3, "disagree": 0}, "mean_difference": 3.07, "mean_absolute_difference_as_percent_of_the_mean_size": 34.1, "mean_absolute_difference_in_changes_between_members_as_percent_of_their_mean_size": 89.1}}}, {"quantity": "the mean resistivity of a 10 nm square line with diffuse walls at 295 K, in µΩ cm", "methods_and_checks": ["Plane-wave PAW DFT in our DFT code, on perfect crystals, each at its functional's own 0 K lattice. Each film or square line is a flawless single crystal at 295 K, with the bulk's bands, and with walls that are assumed to scatter every electron diffusely. Grain boundaries, liners, surface states and confinement are left out, so the narrowest widths only show that model's limit. It's solved in the relaxation-time approximation, in which each state takes the transport time of the nearest patch of the Fermi surface in the bulk's full Boltzmann solution for scattering by phonons. A mean is over 192 evenly spread orientations, as for long grains in series. This model passed its lab check on elemental metals' films. With diffuse faces the main method differed from 16 measured rises in resistivity of thin single-crystal films, of 6 elemental metals and nearly all from one laboratory, by 39% on average (12 too low), where our limit for passing is 50%, and gave about half of the one magnet's. It differed from 12 less certain values by a factor of 1.5 on average. An earlier study of this model missed a stricter limit on more films. Lines are unchecked. No compound has a firm check."], "members": [{"member": "Cu (fcc), as the reference", "r²SCAN": 8.12, "PBEsol": 8.03, "RPBE": 8.68}, {"member": "Os (hcp)", "r²SCAN": 13.1, "PBEsol": 12.6, "RPBE": 13.8, "r²SCAN with spin–orbit coupling": 14.3}, {"member": "OsAl (CsCl type)", "r²SCAN": 12.0, "PBEsol": 11.7, "RPBE": 12.6, "r²SCAN with spin–orbit coupling": 13.6}, {"member": "Os2Al3 (Os2Al3 type)", "r²SCAN": 43.7, "PBEsol": 42.9, "RPBE": 47.8, "r²SCAN with spin–orbit coupling": 57.2}], "agreement": {"margin": 0.2, "PBEsol against r²SCAN": {"on_each_member's_sign": {"agree": 4, "disagree": 0}, "on_each_pair's_order": {"agree": 6, "disagree": 0}, "mean_difference": -0.423, "mean_absolute_difference_as_percent_of_the_mean_size": 2.2, "mean_absolute_difference_in_changes_between_members_as_percent_of_their_mean_size": 2.2}, "RPBE against r²SCAN": {"on_each_member's_sign": {"agree": 4, "disagree": 0}, "on_each_pair's_order": {"agree": 6, "disagree": 0}, "mean_difference": 1.49, "mean_absolute_difference_as_percent_of_the_mean_size": 7.7, "mean_absolute_difference_in_changes_between_members_as_percent_of_their_mean_size": 9.9}, "r²SCAN with spin–orbit coupling against r²SCAN": {"on_each_member's_sign": {"agree": 3, "disagree": 0}, "on_each_pair's_order": {"agree": 3, "disagree": 0}, "mean_difference": 5.43, "mean_absolute_difference_as_percent_of_the_mean_size": 23.7, "mean_absolute_difference_in_changes_between_members_as_percent_of_their_mean_size": 38.8}}}]}